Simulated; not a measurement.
{"material": "amorphous Si₈₆Al₁₄ oxynitride with 84% N", "family": "silicate glasses and oxynitrides", "design": {"base": "Si", "second": "Al", "second_percent": 14, "third": null, "third_percent": 0, "fourth": null, "fourth_percent": 0, "nitrogen": 84}, "nominal_atomic_percent": {"Al": 5.93, "N": 48.39, "O": 9.22, "Si": 36.45}, "method": "One cell of this glass, which learned potentials quenched from the melt and DFT then relaxed. One cell's values scatter about the glass's. Springs kept the hot anions from pairing. So fast a quench leaves more disorder than a real glass has, and the composition may really crystallise or unmix. VASP then calculated the cells in r²SCAN+rVV10 at one k-point, without spin. A cell counts as relaxed if no force is over 0.15 eV/Å. A learned potential proposes how the ions follow a strain or a field, and directions in which it slides are pinned. That can leave one cell's modulus a fifth too high. The moduli are Voigt's averages, an upper bound. Neighbours are counted within 1.32 times the cation's usual distance to its three nearest anions, and their means are over the cations. The mean bond length averages each kind of bond's median. The formation energy is from the elements' crystals and molecules, whose runs had their own cutoff and k-meshes, with no correction. The electrons' responses are plain r²SCAN's. The spectrum is of independent electrons on a finer mesh, with the empty bands raised by HSE06's shift. Tauc's line is fitted where α is 30,000 to 200,000 per cm, and no gap is given where it ends well below the cells' lowest transitions. The index is at 633 nm, from ε∞ in a finite field, with that spectrum's dispersion.", "check_against_measurements": {"summary": "Against measurements on dense films and bulk glasses of oxides and oxynitrides, this method's mean error, and its root-mean-square error in a change, were: density 1% low and 5% (45 cases); Young's modulus 18% low and 21% (29 cases); index 1% high and 3% (34 cases); dielectric constant κ 3% low and 37% (76 cases); Tauc gap 13% low and 23% (31 cases, and 1 with no value). Over amorphous materials of all sorts, they were 1% high and 2% for 50 bond lengths, and 1% high and 13% for 53 coordination numbers. No formation energy or thermal conductivity was compared.", "properties": {"density": {"bar": "met", "least_change_taken_as_resolved": "12%"}, "Young's modulus": {"bar": "missed, with an error in a change of 21% (23% among films), against a bar of 11% and 64% for predicting no change", "least_change_taken_as_resolved": "26%"}, "refractive index": {"bar": "missed, with an error in a change of 4.1% among films, against a bar of 3.5% and 19% for predicting no change", "least_change_taken_as_resolved": "7%"}, "dielectric constant κ": {"bar": "missed, with an error in a change of 37% (45% among films), against a bar of 15% and 90% for predicting no change", "least_change_taken_as_resolved": "45%"}, "Tauc gap": {"bar": "missed, with an error in a change of 23%, against a bar of 9% and 39% for predicting no change", "least_change_taken_as_resolved": "26%"}, "mean bond length": {"bar": "missed, with an error in a change of 2.7% among films, against a bar of 2% and 22% for predicting no change", "least_change_taken_as_resolved": "4%"}, "mean coordination number": {"bar": "missed, with an error in a change of 13% (15% among films), against a bar of 10% and 69% for predicting no change", "least_change_taken_as_resolved": "17%"}}}, "atoms_in_the_cell": {"Al": 6, "N": 48, "O": 9, "Si": 36}, "density_g_per_cm3": 3.115, "youngs_modulus_gpa": 253.432, "mean_coordination": 4.143, "mean_bond_length_angstrom": 1.765, "formation_energy_ev_per_atom": -1.35, "static_dielectric_constant": 9.311, "refractive_index": 2.009, "tauc_gap_ev": 4.667, "bulk_modulus_gpa": 165.39, "shear_modulus_gpa": 101.812, "electronic_dielectric_constant": 3.928, "hse06_gap_between_levels_at_gamma_ev": 3.515, "failures": [], "structure_from_the_learned_potential": {"cubic_cell_side_angstrom": 10.207, "positions_angstrom": {"Al": [[7.036, 2.855, 8.135], [7.065, 3.951, 0.528], [2.378, 3.05, 9.424], [9.76, 4.464, 9.149], [7.591, 4.354, 3.086], [0.523, 8.994, 0.63]], "N": [[1.909, 7.777, 1.326], [2.74, 5.386, 6.397], [6.89, 8.293, 8.877], [0.775, 3.802, 3.071], [2.275, 6.518, 8.988], [4.213, 0.755, 5.962], [7.821, 3.858, 6.693], [0.817, 0.526, 0.982], [5.3, 9.752, 3.783], [10.099, 5.218, 5.772], [0.101, 5.508, 0.869], [1.854, 6.3, 3.696], [6.187, 4.085, 4.222], [5.488, 3.007, 6.92], [1.154, 8.939, 9.065], [7.5, 5.884, 1.547], [10.047, 1.03, 4.285], [9.69, 7.924, 2.213], [0.442, 2.967, 0.127], [9.137, 5.996, 8.317], [5.476, 6.231, 10.204], [3.293, 8.736, 7.191], [3.312, 2.008, 0.463], [1.104, 10.002, 6.357], [5.361, 4.139, 1.599], [8.959, 8.987, 7.777], [8.664, 3.185, 4.215], [8.547, 0.226, 10.19], [7.042, 7.709, 3.827], [3.752, 4.304, 9.087], [8.048, 0.225, 2.796], [0.05, 1.194, 8.32], [3.397, 9.965, 1.946], [2.756, 5.105, 1.187], [4.023, 8.465, 9.785], [4.364, 7.22, 4.921], [8.39, 3.407, 1.685], [2.644, 1.642, 7.696], [5.812, 0.691, 1.108], [3.536, 4.483, 3.816], [6.111, 8.929, 6.127], [4.829, 7.564, 2.16], [1.24, 2.871, 5.646], [4.785, 6.708, 7.678], [1.006, 3.806, 8.008], [8.969, 8.848, 4.855], [7.715, 6.78, 6.485], [6.96, 1.445, 5.109]], "O": [[9.08, 5.61, 3.407], [1.331, 8.957, 3.924], [2.151, 1.675, 3.05], [6.037, 2.808, 9.739], [4.681, 2.032, 3.193], [7.319, 1.059, 7.993], [8.154, 3.736, 9.3], [4.808, 0.958, 8.655], [7.19, 8.521, 1.356]], "Si": [[2.352, 1.041, 1.524], [9.094, 6.309, 1.861], [4.378, 4.886, 0.423], [1.729, 6.208, 0.388], [4.927, 3.658, 3.19], [6.284, 7.041, 1.323], [8.235, 7.418, 8.026], [2.649, 8.217, 8.725], [4.82, 0.559, 2.543], [0.232, 9.714, 4.904], [5.723, 0.231, 5.293], [10.015, 1.335, 10.052], [0.26, 9.737, 7.864], [8.315, 8.764, 3.21], [4.396, 1.838, 7.305], [7.376, 0.017, 1.251], [1.031, 2.229, 4.054], [4.678, 7.931, 6.473], [1.186, 7.681, 2.968], [5.353, 7.507, 9.091], [2.811, 0.086, 6.694], [3.252, 5.912, 4.804], [7.757, 9.893, 8.639], [1.052, 2.182, 7.289], [8.614, 5.335, 6.76], [6.639, 3.179, 5.632], [9.78, 4.402, 4.323], [5.338, 8.047, 3.719], [7.519, 8.057, 5.457], [8.372, 1.49, 4.079], [10.005, 3.723, 1.493], [3.634, 8.449, 1.241], [2.249, 4.856, 2.803], [4.945, 1.626, 10.126], [1.278, 4.477, 6.434], [3.457, 5.595, 8.003]]}}, "structure_relaxed_by_dft": {"cubic_cell_side_angstrom": 10.197, "positions_angstrom": {"Al": [[7.016, 2.866, 8.136], [7.06, 3.938, 0.54], [2.368, 3.047, 9.406], [9.749, 4.455, 9.145], [7.591, 4.344, 3.088], [0.534, 8.976, 0.62]], "N": [[1.915, 7.757, 1.321], [2.737, 5.383, 6.391], [6.884, 8.29, 8.882], [0.77, 3.805, 3.068], [2.278, 6.506, 8.983], [4.203, 0.754, 5.949], [7.809, 3.869, 6.711], [0.806, 0.52, 0.982], [5.3, 9.742, 3.776], [10.09, 5.231, 5.769], [0.101, 5.497, 0.87], [1.854, 6.291, 3.686], [6.19, 4.087, 4.221], [5.482, 3.009, 6.917], [1.149, 8.927, 9.049], [7.501, 5.868, 1.532], [10.044, 1.023, 4.263], [9.689, 7.913, 2.207], [0.449, 2.967, 0.129], [9.142, 6.001, 8.326], [5.467, 6.222, 10.196], [3.289, 8.727, 7.177], [3.299, 1.999, 0.455], [1.1, 9.999, 6.349], [5.36, 4.141, 1.603], [8.944, 8.987, 7.77], [8.667, 3.178, 4.226], [8.524, 0.25, 10.177], [7.029, 7.69, 3.824], [3.749, 4.291, 9.074], [8.037, 0.23, 2.794], [0.041, 1.199, 8.31], [3.387, 9.949, 1.947], [2.751, 5.084, 1.183], [4.013, 8.453, 9.768], [4.359, 7.209, 4.914], [8.386, 3.386, 1.696], [2.636, 1.64, 7.679], [5.794, 0.68, 1.099], [3.534, 4.472, 3.817], [6.108, 8.92, 6.119], [4.834, 7.566, 2.146], [1.236, 2.879, 5.638], [4.782, 6.698, 7.675], [0.995, 3.807, 8.002], [8.961, 8.83, 4.834], [7.704, 6.777, 6.489], [6.953, 1.448, 5.098]], "O": [[9.065, 5.596, 3.399], [1.341, 8.943, 3.921], [2.15, 1.686, 3.044], [6.025, 2.81, 9.737], [4.684, 2.031, 3.187], [7.31, 1.073, 7.975], [8.144, 3.733, 9.301], [4.801, 0.959, 8.64], [7.215, 8.513, 1.383]], "Si": [[2.341, 1.037, 1.523], [9.088, 6.301, 1.858], [4.377, 4.876, 0.419], [1.73, 6.19, 0.388], [4.931, 3.657, 3.192], [6.285, 7.022, 1.324], [8.226, 7.418, 8.025], [2.644, 8.201, 8.706], [4.811, 0.554, 2.542], [0.231, 9.7, 4.891], [5.717, 0.234, 5.286], [9.997, 1.339, 10.044], [0.255, 9.735, 7.854], [8.288, 8.749, 3.183], [4.386, 1.84, 7.289], [7.367, 0.034, 1.251], [1.03, 2.23, 4.052], [4.68, 7.92, 6.468], [1.191, 7.674, 2.96], [5.347, 7.502, 9.086], [2.808, 0.086, 6.685], [3.251, 5.901, 4.8], [7.744, 9.898, 8.63], [1.041, 2.18, 7.278], [8.605, 5.337, 6.769], [6.645, 3.18, 5.633], [9.772, 4.4, 4.329], [5.328, 8.039, 3.715], [7.516, 8.046, 5.448], [8.367, 1.486, 4.074], [9.996, 3.714, 1.495], [3.636, 8.441, 1.235], [2.249, 4.841, 2.801], [4.928, 1.624, 10.115], [1.271, 4.486, 6.436], [3.457, 5.585, 7.994]]}}, "run_times": ["melt and quench on the learned potential PET-MAD-S 1.6 (with VASP's single points, to correct its pressure), 6 runs (99 to 104 atoms): 7,105 to 8,020 s each on 4 vCPUs (AMD EPYC).", "r²SCAN+rVV10 relaxation in VASP, 6 runs (99 to 104 atoms): 218 to 366 s each on 16 vCPUs (AMD EPYC).", "r²SCAN response to a field in VASP, 4 runs (99 atoms): 428 to 1,128 s each on 16 vCPUs (AMD EPYC, Intel Xeon).", "r²SCAN+rVV10 force constants in VASP, 4 runs (99 atoms): 441 to 851 s each on 16 vCPUs (AMD EPYC).", "r²SCAN+rVV10 elastic constants in VASP, 6 runs (99 to 104 atoms): 428 to 923 s each on 16 vCPUs (AMD EPYC, Intel Xeon).", "HSE06 levels in VASP, 4 runs (99 atoms): 77 to 220 s each on 16 vCPUs (AMD EPYC).", "r²SCAN optical spectrum in VASP, 4 runs (99 atoms): 255 to 506 s each on 16 vCPUs (AMD EPYC)."]}